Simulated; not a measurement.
{"title": "N in place of Si, by its depth in H-covered Si(001)-2×1, strained by +1.5% in its plane", "sort": "surface segregation", "process": "epitaxy on Si from the vapour, or its doping, pretreatment or contamination", "equation": "N (deep) + Si (shallow) → N (shallow) + Si (deep)", "surface": "H-covered Si(001)-2×1, strained by +1.5% in its plane: rows of dimers, eight to a cell. Each dangling bond bears H.", "series": [{"series": "surface segregation, as the dopant changes (crystal: Si; face: (001)-2×1; cover: H; strain: strained by +1.5% in its plane)", "what_changes": "the dopant", "here": "N"}, {"series": "surface segregation, as the strain changes (dopant: N; crystal: Si; face: (001)-2×1; cover: H)", "what_changes": "the strain", "here": "strained by +1.5% in its plane"}, {"series": "surface segregation, as the cover changes (dopant: N; crystal: Si; face: (001)-2×1; strain: strained by +1.5% in its plane)", "what_changes": "the cover", "here": "H"}], "method": {"slab": "The slab has 14 atomic layers, and was built, before its strain, at the bulk's r²SCAN+rVV10 lattice constants. Its lowest two layers are held, as is the underside's ending of H. The top's reconstruction and cover were chosen, and weren't tested against others. The dopant was relaxed from the lattice's sites, and from those with four neighbours in the lattice also with one bond stretched. No other form, such as an interstitial, was searched for. For this record DFT relaxed all but the 64 held atoms of the slab's 272 (Si₂₂₃NH₄₈), in a periodic cell of 15.61 by 15.61 Å at 90° (2.44 nm²) that is 32.5 Å high.", "dft": "Plane-wave PAW DFT in our DFT code, with a cutoff of 510 eV (around which the plane waves fade out), the single k-point (0.25, 0.25), Gaussian smearing of 0.02 eV and a dipole correction. Each gas is one molecule in a box, at the same cutoff. Structures were converged on r²SCAN+rVV10's own forces, to 0.03 eV/Å unless a doubt says otherwise, by our optimiser, in which a learned potential only chooses the next point. Each energy is then a single point with a search for lower electronic states, magnetic ones included. The values in HSE06-D3(BJ), rev-vdW-DF2, RPBE and ωB97M-V are such single points on r²SCAN+rVV10's structures, and not those methods' own minima or saddles. RPBE has no dispersion term, so can put a state that dispersion binds, as it does a large adsorbed molecule, far too high.", "search": "Each slab was relaxed by DFT from the built lattice, with no search for rebuilt forms, so a lower form may exist. DFT also began from forms that like cases had found.", "warnings": "The optimiser's points go through the program's interface for dynamics, which can warn of a trajectory's energy whenever the search jumps to an unrelated structure. A real change of electronic state at a given structure shows against its single point, and is then listed as a doubt."}, "known_errors": ["This sort of step missed our check against measurements. Against 6 measured segregation enthalpies on Si(001) and Ge(001), r²SCAN+rVV10 was off by 0.29 eV on average (53% of their mean size), and too low in 4. On the same structures the error was 0.30 eV (53%) in HSE06-D3(BJ), 0.26 eV (47%) in rev-vdW-DF2, 0.28 eV (51%) in RPBE. Of 9 differences over 0.3 eV between those cases, r²SCAN+rVV10 had the right sign in 8, and was off by 0.39 eV (72%) on average. The references are all one laboratory's, from growth that may not have reached equilibrium, and no compound was checked.", "On our structures, mostly of non-metals, VASP's single points repeated 133 of r²SCAN+rVV10's barriers to 0.008 eV on average (1% of their mean size), and 159 reaction energies to 0.012 eV (1%). A finer k-mesh moved such values by under 0.01 eV on average (under 1%), and by 0.17 eV at most.", "Segregation energies can depend more on the k-mesh than that average, where the dopant gives a carrier. A dopant can also give its carrier to the surface's own states, and its energy then needn't have levelled off by the deep reference's layer.", "Energies are electronic ones, extrapolated to no smearing, with no zero-point, thermal or entropy terms and no spin–orbit coupling. They hold for this slab and coverage, and the slab's size wasn't varied for this case."], "doubts": ["Some of these results are doubtful; see the notes after them."], "values": [{"quantity": "segregation energy to the top atomic layer", "definition": "The neutral slab's energy with the N atom there, less that with it in the ninth atomic layer, so it's negative where the shallower site is favoured. There is one N atom to 244 Å² of the face, so neither state is the dilute bulk's. In a covered site the N atom starts bonded to that site's H.", "eV": {"r²SCAN+rVV10": -1.14, "HSE06-D3(BJ)": -1.27, "rev-vdW-DF2": -1.0, "RPBE": -1.07}, "agreement": "The slab's 3 methods with dispersion agree on the sign, and span 0.27 eV, or 24% of r²SCAN+rVV10's value. RPBE, without dispersion, has the same sign as r²SCAN+rVV10."}, {"quantity": "segregation energy to the second atomic layer", "definition": "As for the value before, at this site.", "eV": {"r²SCAN+rVV10": -0.99, "HSE06-D3(BJ)": -1.05, "rev-vdW-DF2": -0.89, "RPBE": -0.9}, "agreement": "The slab's 3 methods with dispersion agree on the sign, and span 0.16 eV, or 16% of r²SCAN+rVV10's value. RPBE, without dispersion, has the same sign as r²SCAN+rVV10."}, {"quantity": "segregation energy to the third atomic layer (between the dimer rows)", "definition": "As for the value before, at this site.", "eV": {"r²SCAN+rVV10": 0.28, "HSE06-D3(BJ)": 0.3, "rev-vdW-DF2": 0.27, "RPBE": 0.23}, "agreement": "The slab's 3 methods with dispersion agree on the sign, and span 0.03 eV, or 11% of r²SCAN+rVV10's value. RPBE, without dispersion, has the same sign as r²SCAN+rVV10."}, {"quantity": "segregation energy to the third atomic layer (under a dimer row)", "definition": "As for the value before, at this site.", "eV": {"r²SCAN+rVV10": -0.61, "HSE06-D3(BJ)": -0.58, "rev-vdW-DF2": -0.5, "RPBE": -0.52}, "agreement": "The slab's 3 methods with dispersion agree on the sign, and span 0.11 eV, or 18% of r²SCAN+rVV10's value. RPBE, without dispersion, has the same sign as r²SCAN+rVV10."}, {"quantity": "segregation energy to the fourth atomic layer (between the dimer rows)", "definition": "As for the value before, at this site.", "eV": {"r²SCAN+rVV10": 0.21, "HSE06-D3(BJ)": 0.24, "rev-vdW-DF2": 0.21, "RPBE": 0.18}, "agreement": "The slab's 3 methods with dispersion agree on the sign, and span 0.03 eV, or 14% of r²SCAN+rVV10's value. RPBE, without dispersion, has the same sign as r²SCAN+rVV10."}, {"quantity": "segregation energy to the fourth atomic layer (under a dimer row)", "definition": "As for the value before, at this site.", "eV": {"r²SCAN+rVV10": -0.28, "HSE06-D3(BJ)": -0.3, "rev-vdW-DF2": -0.25, "RPBE": -0.24}, "agreement": "The slab's 3 methods with dispersion agree on the sign, and span 0.05 eV, or 18% of r²SCAN+rVV10's value. RPBE, without dispersion, has the same sign as r²SCAN+rVV10."}, {"quantity": "segregation energy to the sixth atomic layer", "definition": "As for the value before, at this site.", "eV": {"r²SCAN+rVV10": 0.01, "HSE06-D3(BJ)": 0.0, "rev-vdW-DF2": 0.01, "RPBE": 0.01}, "agreement": "The slab's 3 methods with dispersion span 0.01 eV."}, {"quantity": "segregation energy to the top atomic layer, with that site's H gone to the gas as ½ H₂", "definition": "The energy of the slab with a bare N atom in its top layer and of half a H₂ molecule, less that of the wholly covered slab with the N atom in the ninth atomic layer.", "eV": {"r²SCAN+rVV10": -1.32, "HSE06-D3(BJ)": -1.33, "rev-vdW-DF2": -1.33, "RPBE": -1.45}, "agreement": "The slab's 3 methods with dispersion agree on the sign, and span 0.01 eV, or 1% of r²SCAN+rVV10's value. RPBE, without dispersion, has the same sign as r²SCAN+rVV10."}], "states": {"about": "All of these are r²SCAN+rVV10's, unless a key names another method. An atom's number is its place in the cell, and a bonded neighbour is any atom within about 1.3 times the sum of the covalent radii, which at a saddle can be a mere contact. Bader's charges are left out where their basins were doubtful, and on a slab with covalent bonds between like atoms, where their signs can mislead. Löwdin's are on another scale, and are too positive by the electrons that their orbitals miss, as their mean shows. Atoms' moments are Hirshfeld's. A slab's gap and edges are those of the whole thin slab at its k-points, surface states and underside included, so they aren't the material's own. Those points omit Γ, so they can overstate even the slab's gap, and serve only to compare states. Where a molecule has no bound empty level, its LUMO is a state of its box. The dipole is the whole cell's, and is positive where its positive end is on top.", "each": [{"state": "N in the top atomic layer", "formula": "Si₂₂₃NH₄₈", "forms_relaxed_by_dft": 3, "bonded_neighbours_Å": {"N11": "H271 1.02, Si27 1.78, Si12 1.79"}, "loewdin_charges_e": {"N11": -0.87, "mean of all atoms": 0.04}, "moments_muB": {"cell": 1.0, "Si23": 0.51}, "gap_eV": {"r²SCAN+rVV10": 0.94, "HSE06-D3(BJ)": 1.28}, "band_edges_from_the_vacuum_eV": {"r²SCAN+rVV10": {"highest_filled": -4.72, "lowest_empty": -3.79}, "HSE06-D3(BJ)": {"highest_filled": -4.89, "lowest_empty": -3.61}}, "dipole_e_Å": 0.25, "positions_Å": "N11 8.92 8.37 24.04; Si12 10.67 8.01 24.16; Si27 8.18 9.70 23.12; H271 8.39 8.01 24.83"}, {"state": "N in the second atomic layer", "formula": "Si₂₂₃NH₄₈", "forms_relaxed_by_dft": 2, "bonded_neighbours_Å": {"N23": "Si39 1.79, Si11 1.80, Si7 1.80"}, "loewdin_charges_e": {"N23": -0.89, "mean of all atoms": 0.04}, "moments_muB": {"cell": 1.0, "Si38": 0.52}, "gap_eV": {"r²SCAN+rVV10": 0.95, "HSE06-D3(BJ)": 1.31}, "band_edges_from_the_vacuum_eV": {"r²SCAN+rVV10": {"highest_filled": -4.77, "lowest_empty": -3.82}, "HSE06-D3(BJ)": {"highest_filled": -4.94, "lowest_empty": -3.63}}, "dipole_e_Å": 0.2, "positions_Å": "Si7 8.70 4.31 24.01; Si11 8.70 7.40 24.01; N23 8.62 5.85 23.08; Si39 9.81 5.85 21.74"}, {"state": "N in the third atomic layer (between the dimer rows)", "formula": "Si₂₂₃NH₄₈", "forms_relaxed_by_dft": 2, "bonded_neighbours_Å": {"N38": "Si22 1.84, Si54 1.85, Si58 1.85"}, "loewdin_charges_e": {"N38": -0.86, "mean of all atoms": 0.04}, "moments_muB": {"cell": 1.0, "Si23": 0.55}, "gap_eV": {"r²SCAN+rVV10": 0.95, "HSE06-D3(BJ)": 1.34}, "band_edges_from_the_vacuum_eV": {"r²SCAN+rVV10": {"highest_filled": -5.0, "lowest_empty": -4.05}, "HSE06-D3(BJ)": {"highest_filled": -5.22, "lowest_empty": -3.88}}, "dipole_e_Å": 0.17, "positions_Å": "Si22 3.94 5.85 22.56; N38 5.36 5.85 21.38; Si54 5.73 4.24 20.56; Si58 5.73 7.47 20.56"}, {"state": "N in the third atomic layer (under a dimer row)", "formula": "Si₂₂₃NH₄₈", "forms_relaxed_by_dft": 2, "bonded_neighbours_Å": {"N39": "Si24 1.80, Si59 1.83, Si55 1.83"}, "loewdin_charges_e": {"N39": -0.88, "mean of all atoms": 0.04}, "moments_muB": {"cell": 1.0, "Si23": 0.58}, "gap_eV": {"r²SCAN+rVV10": 1.01, "HSE06-D3(BJ)": 1.38}, "band_edges_from_the_vacuum_eV": {"r²SCAN+rVV10": {"highest_filled": -4.93, "lowest_empty": -3.93}, "HSE06-D3(BJ)": {"highest_filled": -5.1, "lowest_empty": -3.71}}, "dipole_e_Å": 0.16, "positions_Å": "Si24 11.29 5.85 22.56; N39 10.13 5.85 21.18; Si55 9.84 4.24 20.36; Si59 9.84 7.46 20.36"}, {"state": "N in the fourth atomic layer (between the dimer rows)", "formula": "Si₂₂₃NH₄₈", "forms_relaxed_by_dft": 2, "bonded_neighbours_Å": {"N58": "Si42 1.84, Si75 1.85, Si74 1.85"}, "loewdin_charges_e": {"N58": -0.86, "mean of all atoms": 0.04}, "moments_muB": {"cell": 1.0, "Si38": 0.53}, "gap_eV": {"r²SCAN+rVV10": 0.99, "HSE06-D3(BJ)": 1.35}, "band_edges_from_the_vacuum_eV": {"r²SCAN+rVV10": {"highest_filled": -4.97, "lowest_empty": -3.98}, "HSE06-D3(BJ)": {"highest_filled": -5.14, "lowest_empty": -3.79}}, "dipole_e_Å": 0.16, "positions_Å": "Si42 5.85 9.50 21.42; N58 5.85 8.26 20.05; Si74 4.27 7.92 19.14; Si75 7.43 7.92 19.14"}, {"state": "N in the fourth atomic layer (under a dimer row)", "formula": "Si₂₂₃NH₄₈", "forms_relaxed_by_dft": 2, "bonded_neighbours_Å": {"N59": "Si39 1.82, Si76 1.85, Si75 1.85"}, "loewdin_charges_e": {"N59": -0.86, "mean of all atoms": 0.04}, "moments_muB": {"cell": 1.0, "Si43": 0.47}, "gap_eV": {"r²SCAN+rVV10": 0.94, "HSE06-D3(BJ)": 1.28}, "band_edges_from_the_vacuum_eV": {"r²SCAN+rVV10": {"highest_filled": -4.9, "lowest_empty": -3.96}, "HSE06-D3(BJ)": {"highest_filled": -5.05, "lowest_empty": -3.77}}, "dipole_e_Å": 0.17, "positions_Å": "Si39 9.75 6.07 21.22; N59 9.75 7.37 19.96; Si75 8.12 7.71 19.17; Si76 11.39 7.71 19.17"}, {"state": "N in the sixth atomic layer", "formula": "Si₂₂₃NH₄₈", "forms_relaxed_by_dft": 2, "bonded_neighbours_Å": {"N87": "Si71 1.84, Si102 1.85, Si103 1.86"}, "loewdin_charges_e": {"N87": -0.86, "mean of all atoms": 0.04}, "moments_muB": {"cell": 1.0, "Si75": 0.48}, "gap_eV": {"r²SCAN+rVV10": 0.87, "HSE06-D3(BJ)": 1.21}, "band_edges_from_the_vacuum_eV": {"r²SCAN+rVV10": {"highest_filled": -4.89, "lowest_empty": -4.01}, "HSE06-D3(BJ)": {"highest_filled": -5.03, "lowest_empty": -3.82}}, "dipole_e_Å": 0.17, "positions_Å": "Si71 7.78 4.13 18.68; N87 7.80 5.40 17.34; Si102 6.21 5.74 16.47; Si103 9.41 5.73 16.50"}, {"state": "N in the ninth atomic layer", "formula": "Si₂₂₃NH₄₈", "forms_relaxed_by_dft": 2, "bonded_neighbours_Å": {"N139": "Si122 1.84, Si155 1.86, Si151 1.86"}, "loewdin_charges_e": {"N139": -0.86, "mean of all atoms": 0.04}, "moments_muB": {"cell": 1.0, "Si123": 0.48}, "gap_eV": {"r²SCAN+rVV10": 0.84, "HSE06-D3(BJ)": 1.17}, "band_edges_from_the_vacuum_eV": {"r²SCAN+rVV10": {"highest_filled": -4.85, "lowest_empty": -4.01}, "HSE06-D3(BJ)": {"highest_filled": -4.99, "lowest_empty": -3.82}}, "dipole_e_Å": 0.18, "positions_Å": "Si122 6.09 7.80 14.63; N139 7.36 7.80 13.30; Si151 7.70 6.19 12.44; Si155 7.70 9.41 12.44"}, {"state": "N in the top atomic layer, without that site's H", "formula": "Si₂₂₃NH₄₇", "forms_relaxed_by_dft": 1, "bonded_neighbours_Å": {"N11": "Si23 1.82, Si27 1.82, Si12 1.83"}, "loewdin_charges_e": {"N11": -0.89, "mean of all atoms": 0.04}, "gap_eV": {"r²SCAN+rVV10": 1.25, "HSE06-D3(BJ)": 1.68}, "band_edges_from_the_vacuum_eV": {"r²SCAN+rVV10": {"highest_filled": -5.02, "lowest_empty": -3.77}, "HSE06-D3(BJ)": {"highest_filled": -5.24, "lowest_empty": -3.56}}, "dipole_e_Å": 0.16, "positions_Å": "N11 8.64 7.80 23.59; Si12 10.41 7.80 24.03; Si23 8.05 6.17 23.02; Si27 8.05 9.43 23.02"}, {"state": "H₂ in the gas", "formula": "H₂", "bonded_neighbours_Å": {"H1": "H2 0.74"}, "loewdin_charges_e": {"H1": 0.04, "mean of all atoms": 0.04}, "homo_lumo_gap_eV": {"r²SCAN+rVV10": 10.91, "HSE06-D3(BJ)": 11.48}}]}, "notes_on_the_results": {"doubts": ["The slab is bonded otherwise in the state “N in the top atomic layer” than in “N in the ninth atomic layer” (Si123–Si139 formed, and N11–Si23 parted), so the energy between them includes that rebuilding.", "The slab is bonded otherwise in the state “N in the second atomic layer” than in “N in the ninth atomic layer” (Si123–Si139 formed, and N23–Si38 parted), so the energy between them includes that rebuilding.", "The slab is bonded otherwise in the state “N in the third atomic layer (between the dimer rows)” than in “N in the ninth atomic layer” (Si123–Si139 formed, and Si23–N38 parted), so the energy between them includes that rebuilding.", "The slab is bonded otherwise in the state “N in the third atomic layer (under a dimer row)” than in “N in the ninth atomic layer” (Si123–Si139 formed, and Si23–N39 parted), so the energy between them includes that rebuilding.", "The slab is bonded otherwise in the state “N in the fourth atomic layer (between the dimer rows)” than in “N in the ninth atomic layer” (Si123–Si139 formed, and Si38–N58 parted), so the energy between them includes that rebuilding.", "The slab is bonded otherwise in the state “N in the fourth atomic layer (under a dimer row)” than in “N in the ninth atomic layer” (Si123–Si139 formed, and Si43–N59 parted), so the energy between them includes that rebuilding.", "The slab is bonded otherwise in the state “N in the sixth atomic layer” than in “N in the ninth atomic layer” (Si123–Si139 formed, and Si75–N87 parted), so the energy between them includes that rebuilding.", "In the state “N in the second atomic layer”, N23–Si38 has opened to 3.21 Å, so the dopant doesn't have all of that site's bonds."]}, "run_times": ["a run of our DFT code that needed more memory, 17 runs (272 atoms): 441 to 1,856 s each on 16 vCPUs (AMD EPYC, AMD EPYC 9755, Intel Xeon).", "r²SCAN+rVV10 relaxation in our DFT code, with the learned potential PET-MAD choosing the steps, 17 runs (272 atoms): 442 to 2,793 s each on 32 vCPUs (AMD EPYC, AMD EPYC 9755, Intel Xeon).", "r²SCAN+rVV10 single point in our DFT code, with a search for lower electronic states, 18 runs (271 to 272 atoms): 285 to 1,071 s each on 16 vCPUs (AMD EPYC, AMD EPYC 9755, Intel Xeon, Intel Xeon 6975P-C).", "r²SCAN+rVV10 relaxation in our DFT code, with the learned potential PET-MAD choosing the steps (271 atoms): 287 s on 16 vCPUs (AMD EPYC).", "r²SCAN+rVV10 relaxation of a molecule in our DFT code, with the learned potential PET-MAD choosing the steps (2 atoms): 15 s on 8 vCPUs (AMD EPYC).", "r²SCAN+rVV10 single point of a molecule in our DFT code, with a search for lower electronic states (2 atoms): 18 s on 8 vCPUs (AMD EPYC).", "rev-vdW-DF2 single point in our DFT code, with a search for lower electronic states, 9 runs (271 to 272 atoms): 154 to 832 s each on 16 vCPUs (AMD EPYC, AMD EPYC 9755, Intel Xeon).", "RPBE single point in our DFT code, with a search for lower electronic states, 9 runs (271 to 272 atoms): 143 to 416 s each on 16 vCPUs (AMD EPYC, Intel Xeon, Intel Xeon 6975P-C).", "HSE06-D3(BJ) single point in our DFT code, with a search for lower electronic states, 9 runs (271 to 272 atoms): 34 to 41 s each on one H100.", "ωB97M-V single point in our DFT code, with a search for lower electronic states (271 atoms): 149 s on one H100.", "rev-vdW-DF2 single point of a molecule in our DFT code, with a search for lower electronic states (2 atoms): 9 s on 8 vCPUs (AMD EPYC).", "RPBE single point of a molecule in our DFT code, with a search for lower electronic states (2 atoms): 6 s on 8 vCPUs (AMD EPYC).", "HSE06-D3(BJ) single point of a molecule in our DFT code, with a search for lower electronic states (2 atoms): 9 s on 8 vCPUs (AMD EPYC).", "ωB97M-V single point of a molecule in our DFT code, with a search for lower electronic states (2 atoms): 22 s on 8 vCPUs (AMD EPYC)."]}